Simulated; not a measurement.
{"formula": "BaHo2Te4", "space_group": "Pnma", "property": "electric field gradients and quadrupole couplings", "method": {"name": "r²SCAN+rVV10", "program": "our DFT code", "known_error": "In our tests on 74 crystals, 83 quadrupole couplings of various elements lay typically 10% from the measured ones, and within 25% four times in five, though small ones can be far off."}, "notes": ["The gradients are for atoms at rest. Vzz is the tensor's principal value of largest size. A coupling is the size of eQVzz/h, for the isotope's tabulated quadrupole moment Q (Stone, IAEA, INDC(NDS)-0833, 2021). A site's number counts its element's sites in the structure's order.", "Spin–orbit coupling is left out, which can move the gradients at and beside Te. In our tests it moved some heavy elements' by next to nothing, and Bi's in Bi₂Se₃ by over half.", "Any hyperfine field from the 4f moments of Ho is left out.", "The remaining notes are on the crystal's structure and ground state.", "Ho is calculated as trivalent, with its 4f electrons held in the core, so their moment and levels are left out. Its PAW file is pslibrary's, regenerated with an added f projector that was set by agreement with VASP.", "Without spin–orbit coupling, a narrow gap in r²SCAN+rVV10 of a compound of Sb, Te, Hg or Tl can be too wide as well as too narrow.", "With spin–orbit coupling a gap in r²SCAN+rVV10 is usually too narrow, so it needn't be nearer the real one than the gap without.", "The ground state's values with spin–orbit coupling are our DFT code's without it, plus the changes that VASP finds in r²SCAN, since our DFT code can't add it with our PAW files that hold 4f electrons in the core."], "caution": "Some of these results are doubtful; see the notes after them.", "values": {"sites": {"Ba": {"Vzz_1e21_V_per_m2": 1.31, "asymmetry": 0.4, "Vzz_axis": "along b", "isotope": "137Ba", "quadrupole_coupling_size_MHz": 7.49, "highest_NQR_line_MHz": 3.84}, "Ho1": {"Vzz_1e21_V_per_m2": null}, "Ho2": {"Vzz_1e21_V_per_m2": null}, "Te1": {"Vzz_1e21_V_per_m2": -3.82, "asymmetry": 0.62}, "Te2": {"Vzz_1e21_V_per_m2": -2.89, "asymmetry": 0.33}, "Te3": {"Vzz_1e21_V_per_m2": -4.1, "asymmetry": 0.18}, "Te4": {"Vzz_1e21_V_per_m2": -4.82, "asymmetry": 0.47}}}, "structure": {"cell": {"a": 13.659, "b": 4.43, "c": 16.109}, "sites": [["Ba", "4c", 0.2382, 0.25, 0.17], ["Ho", "4c", 0.0584, 0.25, 0.3906], ["Ho", "4c", 0.0814, 0.25, 0.9037], ["Te", "4c", 0.0912, 0.25, 0.5761], ["Te", "4c", 0.2958, 0.25, 0.8407], ["Te", "4c", 0.3731, 0.25, 0.529], ["Te", "4c", 0.4723, 0.25, 0.284]], "relaxed_in": "r²SCAN+rVV10", "starting_structure": "a measured one from the Crystallography Open Database"}, "ground_state": {"method": "r²SCAN+rVV10", "program": "our DFT code", "energy_above_hull_meV_per_atom": 0, "magnetic_order_without_4f_moments": "none"}, "notes_on_the_results": {"notes": ["In 10²¹ V/m², Vzz comes out as −2.15 (asymmetry 0.22) at Ho1 and −0.8 (asymmetry 0.97) at Ho2. That isn't given as a value, since the 4f electrons are frozen as a round shell, which leaves out their own gradient.", "Where the asymmetry is near 1, Vzz's sign and axis say little.", "The remaining notes are on the crystal's structure and ground state.", "The ground state's band edges weren't searched for again with spin–orbit coupling, so its gap with that may be too wide."]}, "run_times": {"this_property": ["Our DFT code, r²SCAN+rVV10 single point with electric field gradients (28 atoms, 60 k-points): 32 s on 16 vCPUs (AMD EPYC)."]}}